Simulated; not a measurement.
{"material": "amorphous SiO₂/largely crystalline HfO₂ with an oxide layer of 75% Tc and 25% Be", "family": "dipole layers between amorphous silica and largely crystalline hafnia", "design": {"dopant": "Be", "codopant": "Tc", "share": 75}, "added_cations_1e14_per_cm2": {"Be": 1.81, "Tc": 5.44}, "method": "Learned potentials made this structure. NEP89 quenched the two films, and PET-MAD relaxed them, and then, with every mass set to 25 u, melted the middle of the stack at 5000 K, held it at 3200 K for 4.5 ps, cooled it to 1400 K in 9 ps and then to 100 K, and relaxed it. r²SCAN at 500 eV (PAW, Γ point, dipole correction) then relaxed it for up to 12 steps, towards 0.12 eV/Å. Atoms tagged 0 stayed where the potentials put them, and those tagged 2 moved as one body. The undoped stacks' and crystalline oxides' values were calculated beforehand in the DFT code, with the same PAW files. A threshold shift is the vacuum step of a blank, which is the same stack with a layer of HfO₂, less this stack's. In trials with Tc alone, no chain of bonds joined the silica to the hafnia in 8 of 11 cells. The shift of such a cell is that of two separate faces with the oxide between them, and not of a bonded gate stack.", "check_against_measurements": "This method missed its check: for six elements, differences between mean shifts were 0.32 V off, where 0.25 was allowed and predicting no change gives 0.44. That supports a large change's direction, and not its size. The other quantities are unchecked. No measured shift was compared for Be. No measured shift was compared for Tc.", "limits": "There is no silicon channel, gate metal or fixed charge, and the layer was put at the interface by hand. The potentials have no explicit long-range electrostatics. PET-MAD's energies favour large dipoles more than r²SCAN's do, so it probably exaggerates differences between layers. The slab's free faces can set its gap. The melt's height is fixed by an assumed volume for each oxide, which the added thickness mostly repeats.", "note": "This is one small glass. Its step scatters from glass to glass by 0.6 to 1.2 V, depending on the layer, so only the mean of many is a prediction. A state's shares are as the DFT code divides it among the atoms, and another division would give other shares.", "zero_of_the_shifts": "The blank only adds HfO₂ to HfO₂, which should shift nothing, yet its vacuum step lies 0.26 ± 0.05 V from that of the stack with no layer, for an unknown cause. So the zero of these shifts is unsure by about that much, and those from the blank were mostly more negative than the measured ones.", "r2SCAN": {"vacuum_step_hafnia_less_silica_eV": -0.188, "slab_gap_eV": 0.336, "highest_filled_state_shares": {"O": 0.95, "Si": 0.0, "Hf": 0.04, "Tc": 0.0, "Be": 0.0}, "lowest_empty_state_shares": {"O": 0.49, "Si": 0.01, "Hf": 0.0, "Tc": 0.5, "Be": 0.0}, "threshold_shift_V": -1.151, "largest_force_left_eV_per_angstrom": 0.374, "dopants": {"Be": {"effective_coordination_number": 2.93, "oxygen_bond_angstrom": 1.545, "share_of_its_oxygens_on_Si": 0.6, "share_of_its_oxygens_on_Hf": 0.2}, "Tc": {"effective_coordination_number": 3.92, "oxygen_bond_angstrom": 1.731, "share_of_its_oxygens_on_Si": 0.12, "share_of_its_oxygens_on_Hf": 0.42}}, "Si_O_Si_bridges": 45, "oxygens_on_one_Si": 6, "O_O_bonds": 0}, "structure_from_the_learned_potentials": {"cell_angstrom": [10.5, 10.5, 32.0], "elements": "O Si O O O O Si O O O Si O O O Si O O Si O Si O Si O O O Si O Si Si O Si Si O O O O Si O O O O O Si O O O O O Si Si Si Si O O O O O O O O Si O O Si Si Si O O Si O Si O Hf O O O Hf Hf Hf O O O Hf Hf O O O Hf Hf O O Hf O O O O Hf O O Hf Hf Hf O O O O O O Hf O Hf O O O O O Hf O Hf Hf O Hf O Hf O O O O O O Hf O Hf O O O O O Hf Hf O O O O O Tc Be Tc O O O O O O O O Tc O Tc O Tc O O O Tc O O O O O Be O O O O", "tags": "1010111101100101101110101000101111011100001000010010101001000001011011002222222111221221121211111221122211222111212121212121212122112212121112111111111111111111111111111111111", "positions_angstrom": [[7.558, 3.08, 14.034], [9.276, 6.598, 9.162], [3.77, 0.946, 11.365], [2.996, 5.014, 5.445], [9.452, 0.414, 10.328], [5.752, 8.905, 13.198], [0.029, 4.781, 12.929], [10.264, 0.131, 12.839], [1.563, 6.036, 7.176], [8.632, 6.276, 10.597], [0.211, 0.533, 11.375], [9.256, 2.443, 7.73], [2.486, 1.594, 9.17], [7.088, 10.18, 11.323], [8.118, 1.306, 7.619], [8.233, 8.147, 12.416], [4.133, 5.418, 12.587], [5.619, 5.34, 8.716], [3.343, 2.931, 13.181], [2.82, 0.358, 10.182], [10.142, 3.558, 13.892], [3.418, 9.474, 7.699], [3.638, 8.287, 15.086], [8.483, 7.932, 8.644], [5.645, 1.471, 13.143], [4.455, 5.193, 6.148], [5.246, 6.572, 5.786], [1.819, 4.564, 6.513], [6.79, 2.554, 12.726], [4.248, 5.209, 7.806], [4.045, 1.519, 12.842], [0.981, 3.473, 10.576], [9.312, 1.39, 15.124], [10.425, 4.424, 11.359], [0.328, 7.123, 9.109], [6.77, 6.061, 12.436], [7.263, 9.373, 12.717], [2.466, 4.038, 10.976], [0.644, 3.569, 9.017], [4.739, 2.2, 7.862], [10.146, 8.079, 6.735], [4.772, 8.794, 7.124], [8.282, 6.576, 12.132], [6.522, 4.073, 8.197], [7.016, 1.912, 6.585], [3.622, 9.763, 9.302], [6.17, 6.789, 8.244], [7.853, 2.052, 11.614], [5.922, 2.996, 7.106], [5.887, 7.631, 6.871], [7.905, 0.851, 10.511], [8.675, 8.676, 7.218], [1.474, 10.179, 10.784], [8.685, 10.321, 7.267], [0.789, 2.047, 11.293], [0.257, 4.085, 6.41], [2.465, 3.141, 7.034], [9.43, 5.965, 13.107], [2.119, 8.528, 7.552], [7.323, 1.287, 9.034], [10.026, 3.853, 7.863], [3.101, 0.407, 6.966], [5.366, 3.873, 5.846], [5.555, 5.205, 11.83], [0.922, 7.451, 7.615], [8.992, 2.905, 14.814], [5.918, 3.66, 11.977], [9.201, 5.213, 8.264], [2.886, 4.37, 12.519], [5.337, 5.467, 10.271], [3.167, 1.871, 7.714], [7.318, 8.254, 6.381], [9.623, 2.428, 25.025], [8.268, 9.432, 26.486], [3.017, 5.928, 26.495], [8.268, 5.927, 26.487], [9.636, 5.927, 25.018], [6.966, 4.175, 26.124], [9.635, 9.429, 25.017], [9.265, 5.959, 22.885], [1.255, 7.729, 20.764], [6.863, 9.42, 22.69], [1.721, 7.677, 26.125], [6.973, 7.678, 26.117], [1.241, 4.201, 20.584], [8.209, 0.692, 24.535], [5.818, 2.43, 26.553], [10.359, 2.576, 21.06], [7.992, 7.586, 22.438], [2.959, 4.17, 24.544], [6.48, 4.222, 21.001], [1.713, 0.68, 26.132], [9.086, 3.96, 20.79], [4.151, 9.442, 22.895], [10.284, 6.19, 19.244], [7.399, 6.206, 15.207], [5.487, 9.421, 21.233], [0.565, 2.428, 26.555], [5.488, 4.175, 24.74], [5.449, 2.422, 21.235], [2.705, 4.093, 22.384], [4.383, 5.928, 25.023], [0.24, 4.175, 24.742], [5.828, 5.933, 26.545], [10.155, 9.45, 18.945], [9.406, 2.469, 22.9], [2.972, 7.68, 24.541], [5.487, 0.682, 24.741], [4.371, 2.429, 25.032], [1.715, 5.91, 22.11], [10.5, 9.415, 21.061], [4.01, 4.128, 20.968], [5.829, 9.426, 26.547], [4.05, 7.764, 20.943], [5.498, 7.68, 24.729], [8.911, 3.876, 16.154], [6.966, 0.681, 26.124], [8.114, 6.415, 17.886], [4.383, 9.43, 25.025], [2.819, 0.65, 22.384], [3.009, 2.431, 26.513], [2.728, 7.75, 22.394], [8.21, 4.169, 24.536], [7.984, 4.259, 22.426], [0.576, 5.931, 26.549], [9.482, 0.723, 21.005], [3.017, 9.431, 26.497], [4.112, 2.402, 22.898], [0.239, 0.682, 24.742], [2.958, 0.692, 24.546], [5.34, 5.928, 21.288], [6.73, 9.286, 19.013], [1.715, 4.175, 26.131], [8.26, 2.43, 26.504], [1.609, 0.208, 20.254], [0.25, 7.679, 24.732], [6.872, 2.422, 22.703], [8.223, 7.68, 24.531], [7.992, 0.688, 22.436], [8.62, 8.377, 18.675], [9.398, 9.38, 22.864], [0.575, 9.425, 26.548], [4.169, 0.652, 20.946], [4.053, 5.938, 22.911], [7.976, 9.103, 16.826], [8.486, 5.661, 16.352], [9.357, 0.358, 14.004], [5.275, 4.22, 18.114], [7.929, 10.069, 14.05], [1.404, 0.154, 17.195], [6.623, 0.693, 20.904], [1.603, 2.319, 22.219], [8.965, 8.074, 20.68], [6.752, 5.938, 22.773], [2.479, 6.041, 19.062], [3.074, 8.416, 12.438], [1.461, 1.005, 18.639], [4.371, 10.007, 18.07], [1.206, 5.97, 20.136], [5.272, 5.665, 19.069], [3.987, 9.071, 13.664], [3.482, 0.324, 13.86], [9.936, 6.39, 15.952], [0.116, 2.094, 18.88], [5.769, 9.307, 17.453], [6.5, 7.594, 20.948], [5.436, 2.736, 19.012], [5.405, 7.723, 17.064], [2.813, 1.983, 18.561], [3.872, 4.17, 17.197], [7.51, 9.856, 15.583], [6.58, 4.343, 17.019], [1.595, 9.51, 22.474], [6.0, 10.224, 15.918], [1.61, 5.068, 13.252]]}, "structure_after_r2SCAN": {"cell_angstrom": [10.5, 10.5, 32.0], "elements": "O Si O O O O Si O O O Si O O O Si O O Si O Si O Si O O O Si O Si Si O Si Si O O O O Si O O O O O Si O O O O O Si Si Si Si O O O O O O O O Si O O Si Si Si O O Si O Si O Hf O O O Hf Hf Hf O O O Hf Hf O O O Hf Hf O O Hf O O O O Hf O O Hf Hf Hf O O O O O O Hf O Hf O O O O O Hf O Hf Hf O Hf O Hf O O O O O O Hf O Hf O O O O O Hf Hf O O O O O Tc Be Tc O O O O O O O O Tc O Tc O Tc O O O Tc O O O O O Be O O O O", "tags": "1010111101100101101110101000101111011100001000010010101001000001011011002222222111221221121211111221122211222111212121212121212122112212121112111111111111111111111111111111111", "positions_angstrom": [[7.469, 3.243, 13.858], [9.276, 6.598, 9.162], [3.706, 0.937, 11.394], [2.996, 5.014, 5.445], [9.444, 0.377, 10.292], [5.763, 8.676, 12.996], [0.013, 4.78, 12.99], [10.185, 0.166, 12.825], [1.563, 6.036, 7.176], [8.645, 6.206, 10.572], [0.181, 0.515, 11.364], [9.256, 2.443, 7.73], [2.486, 1.594, 9.17], [7.037, 10.13, 11.203], [8.118, 1.306, 7.619], [8.251, 8.115, 12.279], [4.144, 5.377, 12.584], [5.619, 5.34, 8.716], [3.308, 2.925, 13.198], [2.796, 0.346, 10.185], [10.068, 3.669, 14.055], [3.418, 9.474, 7.699], [3.473, 8.127, 14.9], [8.483, 7.932, 8.644], [5.614, 1.48, 13.102], [4.455, 5.193, 6.148], [5.246, 6.572, 5.786], [1.819, 4.564, 6.513], [6.731, 2.565, 12.617], [4.248, 5.209, 7.806], [4.004, 1.518, 12.862], [0.956, 3.463, 10.591], [9.053, 1.459, 15.025], [10.391, 4.354, 11.431], [0.328, 7.123, 9.109], [6.808, 5.949, 12.392], [7.222, 9.288, 12.571], [2.437, 4.035, 10.985], [0.644, 3.569, 9.017], [4.739, 2.2, 7.862], [10.146, 8.079, 6.735], [4.772, 8.794, 7.124], [8.294, 6.531, 12.102], [6.522, 4.073, 8.197], [7.016, 1.912, 6.585], [3.622, 9.763, 9.302], [6.17, 6.789, 8.244], [7.844, 1.989, 11.6], [5.922, 2.996, 7.106], [5.887, 7.631, 6.871], [7.9, 0.81, 10.484], [8.675, 8.676, 7.218], [1.446, 10.162, 10.774], [8.685, 10.321, 7.267], [0.774, 2.021, 11.266], [0.257, 4.085, 6.41], [2.465, 3.141, 7.034], [9.458, 6.009, 13.097], [2.119, 8.528, 7.552], [7.323, 1.287, 9.034], [10.026, 3.853, 7.863], [3.101, 0.407, 6.966], [5.366, 3.873, 5.846], [5.543, 5.17, 11.787], [0.922, 7.451, 7.615], [8.794, 2.998, 14.797], [5.85, 3.598, 11.772], [9.201, 5.213, 8.264], [2.872, 4.363, 12.527], [5.294, 5.528, 10.251], [3.167, 1.871, 7.714], [7.318, 8.254, 6.381], [9.043, 2.79, 24.906], [7.688, 9.793, 26.366], [2.438, 6.289, 26.376], [7.688, 6.289, 26.368], [9.056, 6.288, 24.899], [6.387, 4.537, 26.005], [9.056, 9.79, 24.897], [8.694, 6.32, 22.754], [0.698, 8.115, 20.659], [6.279, 9.783, 22.61], [1.141, 8.039, 26.006], [6.393, 8.04, 25.997], [0.572, 4.624, 20.134], [7.63, 1.053, 24.416], [5.238, 2.791, 26.434], [9.78, 2.948, 20.898], [7.415, 7.931, 22.345], [2.38, 4.532, 24.425], [5.911, 4.563, 20.901], [1.133, 1.041, 26.013], [8.516, 4.339, 20.65], [3.553, 9.801, 22.771], [9.824, 6.852, 18.889], [7.221, 6.376, 15.019], [4.906, 9.766, 21.177], [-0.014, 2.79, 26.436], [4.909, 4.537, 24.621], [4.896, 2.754, 21.093], [2.202, 4.457, 22.29], [3.804, 6.29, 24.904], [-0.34, 4.537, 24.623], [5.248, 6.295, 26.426], [9.652, 9.783, 18.837], [8.844, 2.842, 22.753], [2.392, 8.042, 24.422], [4.908, 1.044, 24.621], [3.792, 2.791, 24.913], [1.162, 6.205, 21.842], [9.946, 9.795, 20.973], [3.433, 4.468, 20.817], [5.249, 9.788, 26.427], [3.473, 8.118, 20.834], [4.919, 8.041, 24.61], [8.461, 3.901, 16.144], [6.386, 1.042, 26.005], [7.563, 6.531, 17.753], [3.803, 9.791, 24.905], [2.242, 1.03, 22.266], [2.429, 2.792, 26.394], [2.143, 8.098, 22.265], [7.63, 4.53, 24.417], [7.42, 4.604, 22.305], [-0.004, 6.293, 26.43], [8.926, 1.09, 20.871], [2.437, 9.792, 26.378], [3.543, 2.766, 22.764], [-0.34, 1.044, 24.622], [2.379, 1.053, 24.427], [4.783, 6.266, 21.166], [6.334, 9.288, 18.83], [1.135, 4.537, 26.012], [7.68, 2.791, 26.385], [1.082, 0.551, 20.139], [-0.33, 8.04, 24.613], [6.296, 2.746, 22.558], [7.643, 8.042, 24.412], [7.427, 1.031, 22.307], [8.333, 8.472, 18.619], [8.817, 9.75, 22.737], [-0.004, 9.787, 26.429], [3.598, 1.004, 20.834], [3.458, 6.28, 22.774], [7.453, 9.322, 16.7], [8.069, 5.713, 16.302], [9.209, 0.403, 13.945], [4.776, 4.546, 17.925], [7.816, 10.043, 13.903], [0.953, 0.404, 17.12], [6.068, 0.994, 20.748], [1.048, 2.75, 21.999], [8.435, 8.402, 20.594], [6.168, 6.282, 22.66], [2.029, 6.524, 18.962], [3.301, 8.68, 12.393], [0.954, 1.33, 18.52], [4.31, 10.52, 17.575], [0.67, 6.376, 19.905], [4.817, 5.946, 18.932], [4.137, 9.13, 13.77], [3.495, 0.342, 13.935], [9.624, 6.302, 16.092], [-0.408, 2.406, 18.735], [5.483, 9.356, 17.254], [5.926, 7.953, 20.866], [4.945, 3.096, 18.862], [4.758, 7.853, 17.108], [2.314, 2.293, 18.446], [3.335, 4.508, 17.07], [7.109, 9.787, 15.279], [6.058, 4.632, 16.772], [1.019, 9.89, 22.375], [5.56, 9.747, 15.312], [1.602, 5.049, 13.269]]}, "run_times": ["melt and quench of 2 cells with the learned potential PET-MAD, 64 runs (175 atoms): 2,237 to 7,540 s each on 4 vCPUs (AMD EPYC, Intel Xeon).", "r²SCAN relaxation, 126 runs (175 atoms): 213 to 1,659 s each on 16 vCPUs (AMD EPYC, Intel Xeon).", "HSE06 single point, 3 runs (175 atoms): 982 to 1,616 s each on 16 vCPUs (AMD EPYC, Intel Xeon)."]}